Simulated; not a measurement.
{"formula": "GdMgPd", "space_group": "P-62m", "property": "plasma frequency and Fermi velocity", "method": {"name": "r²SCAN", "program": "The DFT code and BoltzTraP2 26.3.1", "known_error": "In our tests on 28 metals, its plasma frequencies missed the measured ones by 13% in the median and were mostly too high, most of all in the magnets Fe and FeSn, at 1.7 and 2.6 times the measured."}, "notes": ["BoltzTraP2 interpolated the bands from 240 irreducible k-points. The sums over the Fermi surface are at 300 K, without spin–orbit coupling. The plasma frequency is Drude's, unscreened. All electrons are taken to have one mean free path λ, which isn't calculated. Correlations that make electrons heavier are left out.", "These are the figures of the magnetic order that is given, and can change much with that order.", "The remaining notes are on the crystal's structure and ground state.", "r²SCAN can choose the wrong magnetic order in a metal."], "caution": "The crystal's structure or ground state is in some doubt; see the notes after the results.", "values": {"plasma_frequency_eV": 3.3, "rms_fermi_velocity_1e5_m_per_s": 3.7, "resistivity_times_mean_free_path_1e-16_ohm_m2": 18.5, "lowest_plasma_frequency_eV": 2.81, "highest_plasma_frequency_eV": 4.12, "resistivity_times_mean_free_path_along_best_axis_1e-16_ohm_m2": 12.2, "resistivity_times_mean_free_path_along_worst_axis_1e-16_ohm_m2": 24.9, "spin_polarisation_of_current_percent": 7}, "structure": {"cell": {"a": 7.497, "c": 4.071}, "sites": [["Gd", "3f", 0.4144, 0, 0], ["Mg", "3g", 0.7587, 0, 0.5], ["Pd", "1a", 0, 0, 0], ["Pd", "2d", "1/3", "2/3", 0.5]], "relaxed_in": "r²SCAN", "starting_structure": "a measured one from the Crystallography Open Database"}, "ground_state": {"method": "r²SCAN", "program": "dft", "energy_above_hull_meV_per_atom": 0, "magnetic_order": "ferromagnetic", "kind_of_order_is_decided_in_this_method": false}, "notes_on_the_results": {"notes": ["The plasma frequency is 2.81 eV in the ab plane and 4.12 along c, with a root mean square of 3.30.", "The resistivity times λ is 24.9 × 10⁻¹⁶ Ω m² in the ab plane and 12.2 along c, with a harmonic mean of 18.5.", "The mean plasma frequency is 2.41 eV for the majority spin and 2.26 eV for the minority spin, which add in squares. In these sums the two spins have 0.39 and 0.28 states per eV and atom, with root-mean-square velocities of 3.54 and 3.90 × 10⁵ m/s. With one relaxation time, the current's spin polarisation is 7%, in favour of the majority spin.", "The remaining notes are on the crystal's structure and ground state.", "The magnetic order is undecided, since the lowest states are too close to rank with confidence."]}, "run_times": {"this_property": ["r²SCAN single point with band energies, 5 runs (9 atoms, 588 k-points, spin-polarised): from 32 s (bands at 56 k-points) to 51 s (bands at 320 k-points) on 16 vCPUs (AMD EPYC), summing to 3.6 min.", "BoltzTraP2, band interpolation and Boltzmann transport, 3 runs (9 atoms): from 5 s (12 bands, 56 irreducible k-points) to 8 s (13 bands, 240 irreducible k-points) on 4 vCPUs (AMD EPYC), summing to 19 s.", "Together these used 58 vCPU-minutes."]}}